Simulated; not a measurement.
{"formula": "Li2FeTeO6", "space_group": "P1", "property": "magnetic ground state among collinear orders", "method": {"name": "r²SCAN+U (U = 2.5 eV on Fe)", "program": "dft", "known_error": "On oxides and halides with a U in our tests, it told rightly whether a magnet has a net moment or is an antiferromagnet in 158 of 184, missed measured ordered moments by 0.3 μB on average, and gave an order to 10 of 11 that really have none. Its competing phases and elements may have used any of our builds. Put on one zero, their energies agreed within 0.13 meV per atom in nine of ten, but about one magnetic run in fifty ended in another state."}, "notes": ["The moments are spins alone, and a site's is that within a sphere whose radius is about 0.4 of its atom's shortest bond.", "A label such as O5 counts that element's sites, in the structure's order.", "The values with spin–orbit coupling rest on a further run, with no atom moved and the spins started along c. All the others leave it out.", "In our tests on oxides, the gap in r²SCAN with a U missed measured ones by 0.5 eV on average, and was about as often too wide as too narrow."], "caution": "Some of these results are doubtful; see the notes after them.", "structure": {"cell": {"a": 4.966, "b": 5.015, "c": 5.236, "alpha": 61.95, "beta": 89.9, "gamma": 61.78}, "sites": [["Li", "1a", 0, 0, 0], ["Li", "1a", 0.4838, 0.0253, 0.4794], ["Fe", "1a", 0.2121, 0.5739, 0.6306], ["Te", "1a", 0.7079, 0.5818, 0.1243], ["O", "1a", 0.0843, 0.4797, 0.3508], ["O", "1a", 0.3275, 0.7319, 0.8443], ["O", "1a", 0.4377, 0.7335, 0.3527], ["O", "1a", 0.5942, 0.0636, 0.8574], ["O", "1a", 0.8142, 0.1076, 0.3359], ["O", "1a", 0.9474, 0.4681, 0.8526]], "relaxed_in": "r²SCAN+U (U = 2.5 eV on Fe)", "starting_structure": "a calculated one from the Alexandria database"}, "values": {"magnetic_order": "antiferromagnetic", "kind_of_order_is_decided_in_this_method": false, "net_moment_μB_per_formula_unit": 0.0, "site_moments_μB": {"Fe": [3.45, -3.45], "O5": [0.07, -0.07], "O4": [0.14, -0.14]}, "with_spin_orbit": {"sizes_of_spin_moments_μB": {"Fe": 3.45}}, "without_it_on_the_same_k_points": {"sizes_of_spin_moments_μB": {"Fe": 3.45}}, "list_of_orders": [{"order": "parallel spins", "energy_meV_per_magnetic_atom": 0}, {"order": "spins opposed in 1/3 of the Fe–Fe pairs at 5.04 Å and 1/6 at 5.30 Å", "energy_meV_per_magnetic_atom": 12.3}, {"order": "the ground state's order (spins opposed in 2/3 of the Fe–Fe pairs at 5.04 Å and 2/3 at 5.30 Å)", "energy_meV_per_magnetic_atom": 17.3}, {"order": "spins opposed in 2/3 of the Fe–Fe pairs at 5.04 Å and 1/3 at 5.30 Å", "energy_meV_per_magnetic_atom": 24}]}, "ground_state": {"method": "r²SCAN+U", "program": "dft", "energy_above_hull_meV_per_atom": 102}, "notes_on_the_results": {"notes": ["By their coarse meshes of k-points, the list's energies can be several meV off.", "The crystal's relaxation began in space group R3 with 10 atoms in the primitive cell, and didn't keep that symmetry.", "The magnetic order is undecided, since the states that were compared may fill their orbitals differently. The values are for the one that ends lowest. Spins are parallel out to 4.97 Å, and opposed in all of the Fe–Fe pairs at 5.02 Å and in all at 5.12 Å. The spins form alternating (010) layers, 3.7 Å apart.", "This is the lowest state found from eight collinear starts. The list's distances and energies, per Fe, are from rougher runs with fewer k-points, on the structure to which parallel spins first relaxed. With the two compared states relaxed and with the full k-points, this state lies 26 meV per Fe below parallel spins. The list leaves out further states, from +55 up.", "This order ends lower than in the list, after a relaxation that strains the crystal by up to 3.0% and shifts atoms by up to 0.06 Å.", "The starting structure's symmetry leaves electrons in a partly filled degenerate level, which this order's lower symmetry splits. Parallel spins weren't found with it split alike, so the difference between the two isn't a coupling of spins alone.", "The electrons with a U may settle in several states, and this is the lowest that a search found in this cell."]}}